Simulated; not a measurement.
{"formula": "Mo2TeSe3", "space_group": "P-6m2", "property": "spin–orbit splittings at the band edges", "method": {"name": "r²SCAN with spin–orbit coupling", "program": "dft", "known_error": "In our tests on 11 semiconductors with no atom heavier than tellurium, r²SCAN's split-off energies were typically 5% under the measured ones (in Carrier and Wei, arXiv:cond-mat/0403409), while its gaps are usually too narrow, and its spin splittings have had only one test against measurement (Sakano et al., arXiv:1205.3005)."}, "notes": ["The bands, and so the gap, were made self-consistent with spin–orbit coupling, with no atom moved.", "Coordinates of k are in the reciprocal axes of the conventional cell.", "The remaining notes are on the crystal's structure and ground state.", "Without spin–orbit coupling, a narrow gap in r²SCAN+rVV10 of a compound of Sb, Te, Hg or Tl can be too wide as well as too narrow."], "structure": {"cell": {"a": 3.361, "c": 26.754}, "sites": [["Mo", "1a", 0, 0, 0], ["Mo", "1b", 0, 0, 0.5], ["Mo", "2h", "1/3", "2/3", 0.2428], ["Te", "2h", "1/3", "2/3", 0.4303], ["Se", "2g", 0, 0, 0.1815], ["Se", "2g", 0, 0, 0.3041], ["Se", "2h", "1/3", "2/3", 0.0613]], "relaxed_in": "r²SCAN+rVV10", "starting_structure": "a calculated one from the Alexandria database"}, "values": {"r²SCAN_gap_without_the_coupling_eV": 0.63, "r²SCAN_gap_with_the_coupling_eV": 0.61, "valence_top_at": "near k = (0.49, 0.03, 0)", "conduction_bottom_at": "K", "valence_spin_splitting_meV": 80, "valence_spin_splitting_coefficient_α_eV_Å": 0.8, "conduction_spin_splitting_meV": 4}, "measured": ["Measured on TeMo2Se3 (alloy, P63/mmc): optical gap 1.42 eV (1 layer, photoluminescence peak)."], "ground_state": {"method": "r²SCAN+rVV10", "program": "dft", "energy_above_hull_meV_per_atom": 23, "magnetic_order": "none"}, "notes_on_the_results": {"notes": ["Without the coupling, the conduction edge at K has three levels within 3.9 meV. With it, the second pair of levels there lies 3.8 meV higher than the first, and the third 21 meV higher. The closest fit to one threefold level has a split-off energy of 16 meV. That doesn't count as a value, since unrelated levels can fit so small an energy by chance.", "Without the coupling, the valence edge isn't a threefold level that lies clear of the other bands, so it gets no split-off energy.", "Spins at the valence edge: the band's two branches lie 80 meV apart. The edge lies 0.052 Å⁻¹ from M, where time reversal makes them meet, and 11 meV higher than the band there. Near M they part by 2αk, with a linear coefficient α of 0.80 eV Å along [0 1 0] and next to nothing across it. The spins keep mostly to one axis, along [0 0 1]. Their component along it makes up 100% of their squared length, with each direction of k weighted by its splitting squared. Rashba's pattern makes up 50% of the spins' squared length, with the same weights.", "Spins at the conduction edge: the next level's spin isn't opposed to the edge's. The edge and the nearest level with an opposed spin lie 3.8 meV apart. The edge is a valley away from the k-points at which time reversal makes them meet, so it has no linear coefficient."]}, "run_times": {"this_property": ["r²SCAN single point, 2 runs (12 atoms): 9 s (49 k-points) and 23 s (242 k-points) on 4 vCPUs (AMD EPYC).", "r²SCAN single point with band energies (12 atoms, 162 k-points, bands at 66 k-points): 17 s on 16 vCPUs (AMD EPYC).", "r²SCAN single point with band energies, 2 runs (12 atoms, 162 k-points): 18 s (bands at 8 k-points) and 23 s (bands at 15 k-points) on 4 vCPUs (AMD EPYC).", "r²SCAN+SOC single point with band energies (12 atoms, 64 k-points, with a search for the band edges over many further k-points): 44 s on 16 vCPUs (AMD EPYC).", "Together these used 21 vCPU-minutes."]}}